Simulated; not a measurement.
{"formula": "InGeSe3", "space_group": "P-31m", "property": "effective masses", "method": {"name": "r²SCAN+rVV10 without spin–orbit coupling or phonons, as the bare bands' conductivity masses, averaged over each edge's carriers at 300 K", "program": "The DFT code and BoltzTraP2 26.3.1", "known_error": "In our tests against HSE06 with spin–orbit coupling, r²SCAN's mean masses were 8% off for the electrons of 12 semiconductors and 13% off for the holes of nine, which were mostly too light."}, "notes": ["A carrier's mass is the harmonic mean over directions.", "The distance to the next band is the least at one k-point, among the states within 0.1 eV of the edge.", "Coordinates of k are in the reciprocal axes of the conventional cell."], "caution": "The crystal's structure or ground state is in some doubt; see the notes after the results.", "structure": {"cell": {"a": 6.6, "c": 6.791}, "sites": [["In", "2c", "1/3", "2/3", 0], ["Ge", "2e", 0, 0, 0.174], ["Se", "6k", 0.3459, 0, 0.2621]], "relaxed_in": "r²SCAN+rVV10", "starting_structure": "a calculated one, made by putting other elements into a structure from the Materials Project or the Crystallography Open Database and relaxing it with the learned potential PET-OMat"}, "values": {"electron_mass_mₑ": 0.14, "electron_masses_by_direction_mₑ": {"in the ab plane": 0.12, "along c": 0.2}, "electron_density_of_states_mass_mₑ": 0.14, "effective_density_of_conduction_states_at_300_K_per_cm3": 1.3e+18, "conduction_bottom_at": "Γ", "distance_to_the_next_conduction_band_eV": 0.61, "hole_mass_mₑ": 0.88, "hole_masses_by_direction_mₑ": {"in the ab plane": 1.9, "along c": 0.42}, "hole_density_of_states_mass_mₑ": 3.5, "effective_density_of_valence_states_at_300_K_per_cm3": 1.7e+20, "valence_top_at": "near k = (0.39, 0.21, 0.12)", "distance_to_the_next_valence_band_eV": 0.09}, "ground_state": {"method": "r²SCAN+rVV10", "program": "dft", "energy_above_hull_meV_per_atom": 0, "magnetic_order": "none"}, "notes_on_the_results": {"notes": ["The remaining notes are on the crystal's structure and ground state.", "At its size, the gap in r²SCAN+rVV10 is typically 20 to 40% too narrow, by our tests, and can be under half the real one."]}, "run_times": {"this_property": ["r²SCAN+rVV10 single point with band energies, 2 runs (10 atoms, 4×4×4 k-mesh): 10 s (bands at 1 k-point) and 15 s (bands at 40 k-points) on 4 vCPUs (AMD EPYC).", "r²SCAN+rVV10 single point with band energies, 5 runs (10 atoms, 4×4×4 k-mesh): from 12 s (bands at 153 k-points) to 17 s (bands at 320 k-points) on 16 vCPUs (AMD EPYC), summing to 74 s.", "BoltzTraP2, band interpolation and Boltzmann transport (10 atoms, 3 bands, 623 irreducible k-points): 20 s on 4 vCPUs (AMD EPYC).", "Together these used 23 vCPU-minutes."]}}